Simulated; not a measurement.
{"material": "amorphous In₅₁Zn₄₉ oxide", "family": "amorphous oxide semiconductors", "design": {"base": "Zn", "second": "In", "second_percent": 51, "third": null, "third_percent": 0, "fourth": null, "fourth_percent": 0}, "nominal_atomic_percent": {"In": 22.62, "O": 55.65, "Zn": 21.73}, "method": "The learned potential PET-MAD-S 1.6 cooled 6 melts of about 97 atoms (starting temperature 2900 to 3500 K) at 63 to 210 K/ps, with its pressure corrected to DFT's, to 45% of their starting temperature, and then to 300 K in a few ps. r²SCAN+rVV10 then relaxed each glass's atoms and volume at 0 K. Springs kept the hot anions from pairing. So fast a quench leaves more disorder than a real glass has, and the composition may really crystallise or unmix. VASP then calculated the cells in r²SCAN+rVV10 at one k-point, without spin. A cell counts as relaxed if no force is over 0.15 eV/Å. A learned potential proposes how the ions follow a strain or a field, and directions in which it slides are pinned. That can leave one cell's modulus a fifth too high. The moduli are Voigt's averages, an upper bound. Neighbours are counted within 1.32 times the cation's usual distance to its three nearest anions, and their means are over the cations. The mean bond length averages each kind of bond's median. The formation energy is from the elements' crystals and molecules, whose runs had their own cutoff and k-meshes, with no correction. The electrons' responses are plain r²SCAN's. ε∞ is from our DFT code, by perturbation theory on a 3×3×3 mesh, with the cells as VASP had relaxed them. The ions' part of κ is VASP's, with Born charges from a finite field at one k-point. The spectrum is VASP's, of independent electrons on a 3×3×3 mesh, with the empty bands raised by HSE06's shift. Tauc's line is fitted where α is 30,000 to 200,000 per cm, and no gap is given where it ends well below the cells' lowest transitions. The index is at 633 nm, from our DFT code's ε∞, with that spectrum's dispersion.", "check_against_measurements": {"summary": "Against measurements on dense films and bulk glasses of oxides and oxynitrides, this method's mean error, and its root-mean-square error in a change, were: density 1% low and 5% (45 cases); Young's modulus 18% low and 21% (29 cases); index 1% high and 3% (34 cases); dielectric constant κ 3% low and 37% (76 cases); Tauc gap 13% low and 23% (31 cases, and 1 with no value). Over amorphous materials of all sorts, they were 1% high and 2% for 50 bond lengths, and 1% high and 13% for 53 coordination numbers. No formation energy or thermal conductivity was compared. Those cases had ε∞ from VASP's finite field at one k-point, so the index and κ with our DFT code's ε∞ haven't been compared with measurements.", "properties": {"density": {"bar": "met", "least_change_taken_as_resolved": "12%"}, "Young's modulus": {"bar": "missed, with an error in a change of 21% (23% among films), against a bar of 11% and 64% for predicting no change", "least_change_taken_as_resolved": "26%"}, "refractive index": {"bar": "missed, with an error in a change of 4.1% among films, against a bar of 3.5% and 19% for predicting no change", "least_change_taken_as_resolved": "7%"}, "dielectric constant κ": {"bar": "missed, with an error in a change of 37% (45% among films), against a bar of 15% and 90% for predicting no change", "least_change_taken_as_resolved": "57%"}, "mean bond length": {"bar": "missed, with an error in a change of 2.7% among films, against a bar of 2% and 22% for predicting no change", "least_change_taken_as_resolved": "4%"}, "mean coordination number": {"bar": "missed, with an error in a change of 13% (15% among films), against a bar of 10% and 69% for predicting no change", "least_change_taken_as_resolved": "17%"}}}, "density_g_per_cm3": {"mean": 6.246, "standard_error": 0.034, "cells": 6}, "youngs_modulus_gpa": {"mean": 98.95, "standard_error": 2.26, "cells": 6}, "refractive_index": {"mean": 2.234, "standard_error": 0.015, "cells": 4}, "static_dielectric_constant": {"mean": 14.526, "standard_error": 0.309, "cells": 4}, "mean_coordination": {"mean": 4.83, "standard_error": 0.06, "cells": 6}, "mean_bond_length_angstrom": {"mean": 2.087, "standard_error": 0.003, "cells": 6}, "formation_energy_ev_per_atom": {"mean": -1.659, "standard_error": 0.005, "cells": 6}, "reuss_lower_bound_on_youngs_modulus_gpa": 90.943, "neighbours": {"In": {"O": {"number": 5.417, "median_distance_angstrom": 2.155}}, "O": {"In": {"number": 2.2, "median_distance_angstrom": 2.155}, "Zn": {"number": 1.649, "median_distance_angstrom": 1.997}}, "Zn": {"O": {"number": 4.22, "median_distance_angstrom": 1.997}}}, "notes_on_the_results": {"remarks": ["2 of the 6 melts showed Bragg peaks at first, and ended amorphous only when cooled again, faster.", "HSE06's highest filled and lowest empty levels at Γ, which may be a defect's, lie 2.17, 2.02, 1.93, 1.99 eV apart in the cells. It puts the six levels on each side of the gap 1.18 eV further apart, on average, than r²SCAN does.", "No Tauc gap is given, since the fitted line ends below the cells' lowest transitions.", "The cells' own indices are 2.201, 2.271, 2.243, 2.220, and those cells' mean density is 6.266 g/cm³.", "These cells' mean spectrum absorbs at the index's wavelength (α is about 4,000 cm⁻¹), so that figure is the real part."]}, "run_times": ["melt and quench on the learned potential PET-MAD-S 1.6, 3 runs (97 atoms): 8,099 to 8,819 s each on 4 vCPUs (AMD EPYC).", "r²SCAN response to a field in our DFT code, 4 runs (97 to 99 atoms): 25 to 34 s each on one H100."]}